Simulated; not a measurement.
{"formula": "NaB15", "space_group": "I2_12_12_1", "property": "band gap", "method": {"name": "HSE06, without phonons or spin–orbit coupling, but for the values that name the coupling", "program": "dft", "known_error": "In our tests on 150 semiconductors to which it gave 1 to 4 eV, HSE06 missed the measured gap by 0.3 eV on average, and was up to about 1 eV too narrow in ionic ones."}, "notes": ["HSE06's band edges were sought on its k-mesh, at points where the ground state's bands lie at or near their edges, and where its own levels pointed to a narrower gap. So a place that symmetry doesn't fix is usually taken from those bands, and is only rough.", "Coordinates of k are in the reciprocal axes of the conventional cell."], "values": {"band_gap_eV": 2.12, "gap_type": "indirect", "valence_top_at": "near k = (0, 0.5, 0)", "conduction_bottom_at": "near k = (0.29, 0, 0)", "least_direct_gap_eV": 2.74, "least_direct_gap_at": "near k = (0.29, 0, 0)", "band_gap_with_spin_orbit_eV": 2.12}, "structure": {"cell": {"a": 5.691, "b": 8.214, "c": 10.393}, "sites": [["Na", "4b", 0.25, 0.1491, 0], ["B", "4c", 0, 0.25, 0.3649], ["B", "8d", 0.004, 0.4611, 0.3325], ["B", "8d", 0.022, 0.047, 0.6709], ["B", "8d", 0.081, 0.3391, 0.8108], ["B", "8d", 0.0947, 0.3375, 0.191], ["B", "8d", 0.2319, 0.3368, 0.6601], ["B", "8d", 0.2384, 0.4684, 0.9172], ["B", "8d", 0.2413, 0.1368, 0.4133]], "relaxed_in": "r²SCAN", "starting_structure": "a calculated one from the Open Quantum Materials Database"}, "ground_state": {"method": "r²SCAN", "program": "dft", "energy_above_hull_meV_per_atom": 0, "band_gap_eV": 1.59, "magnetic_order": "none"}, "notes_on_the_results": {"notes": ["Spin–orbit coupling doesn't change the gap in r²SCAN on this structure, and so is taken not to change HSE06's."]}, "run_times": {"this_property": ["HSE06 single point with band energies (32 atoms, 45 k-points, bands at 5 k-points): 57 s on 16 vCPUs (Intel Xeon).", "r²SCAN+SOC single point with band energies (32 atoms, 45 k-points, with a search for the band edges over many further k-points): 64 s on 16 vCPUs (Intel Xeon).", "Together these used 32 vCPU-minutes.", "Of these, the runs added for a study of the band edges with spin–orbit coupling (methods run: r²SCAN+SOC) used 17 vCPU-minutes.", "A calculation may also rest on runs that weren't added for it."]}}